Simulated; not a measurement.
{"formula": "BaYGaS4", "space_group": "P2_1/m", "property": "orbital make-up of the electronic states", "method": {"name": "r²SCAN+rVV10, with Löwdin's projections of the states", "program": "our DFT code", "known_error": "In our tests on 61 crystals, our DFT code and VASP agreed within 0.05 eV on a centre and 1 point on a share nine times in ten, but another choice of orbitals often changes a share by 10 to 60% of itself, and typically moves a centre by 0.1 eV, or by 0.3 for an early metal's d and 0.7 for a metal's p."}, "notes": ["Our DFT code projects the states on free atoms' orbitals, made orthogonal by Löwdin's method, and our own script averages over energy, so counts and shares are approximate.", "A shell's centre is the mean energy of the middle 80% of its filled states, over all its element's atoms, and its marks are the means around their 10% and 90% points. Its count includes its share of the bonds, so a formally empty shell has one too.", "Energies are from the valence-band top, and states are counted down to −17 eV. A shell may have gaps between its marks, so its centre is a mean and needn't be a level. Weight in a distant band can pull a mark far out, and the centre too.", "The shares of the highest filled and the lowest empty state are means over any states that are degenerate with them. Those within 0.3 eV can differ, since a flatter band nearby can outweigh that state.", "The rest of the states lies in shells that aren't named, such as most elements' outer s, or in no orbital, as between the atoms. Most metals' empty p shells aren't projected on, so their neighbours' counts and shares take in part of that weight.", "The empty d shell of Ba is projected on for the shares, and not for the counts.", "The d shells of Ba and Y are wide enough to take in part of the neighbours' states, so their weight in the filled states can be too high.", "These states are calculated without spin–orbit coupling, which would split Ba 5p.", "The remaining notes are on the crystal's structure and ground state.", "The gap in r²SCAN+rVV10 is typically 20 to 30% too narrow, by our tests."], "values": {"filled_shells": {"Ba 5p": {"electrons_per_atom": 6.0, "centre_eV": -12.49, "lower_mark_eV": -13.2, "upper_mark_eV": -11.4}, "Y 4d": {"electrons_per_atom": 1.7, "centre_eV": null, "lower_mark_eV": null, "upper_mark_eV": -1.2}, "Ga 4s": {"electrons_per_atom": 0.9, "centre_eV": -8.18, "lower_mark_eV": -13.5, "upper_mark_eV": -5.3}, "Ga 4p": {"electrons_per_atom": 1.8, "centre_eV": null, "lower_mark_eV": null, "upper_mark_eV": -2.4}, "S 3p": {"electrons_per_atom": 4.9, "centre_eV": -2.16, "lower_mark_eV": -4.3, "upper_mark_eV": -0.9}}, "shares_within_0.3_eV_of_the_valence_band_top_percent": {"S 3p": 95, "Y 4d": 2, "Ba 5d": 1, "the rest": 2}, "shares_within_0.3_eV_of_the_conduction_band_bottom_percent": {"Y 4d": 52, "Ba 5d": 25, "S 3p": 9, "Ga 4s": 3, "Ga 4p": 2, "the rest": 10}, "shares_of_the_highest_filled_state_percent": {"S 3p": 95, "Y 4d": 3, "the rest": 2}, "shares_of_the_lowest_empty_state_percent": {"Y 4d": 50, "Ba 5d": 27, "S 3p": 8, "Ga 4s": 2, "Ga 4p": 2, "the rest": 11}}, "structure": {"cell": {"a": 6.471, "b": 6.64, "c": 8.386, "beta": 107.94}, "sites": [["Ba", "2e", 0.2484, 0.25, 0.4388], ["Y", "2e", 0.2754, 0.25, 0.946], ["Ga", "2e", 0.7292, 0.25, 0.8237], ["S", "2e", 0.924, 0.25, 0.644], ["S", "2e", 0.9484, 0.25, 0.0868], ["S", "4f", 0.4895, 0.508, 0.7811]], "relaxed_in": "r²SCAN+rVV10", "starting_structure": "a calculated one from the Alexandria database"}, "ground_state": {"method": "r²SCAN+rVV10", "program": "our DFT code", "energy_above_hull_meV_per_atom": 58, "magnetic_order": "none"}, "notes_on_the_results": {"notes": ["Part of Y 4d lies far down, among the s bands, which pull its lower mark down to −11.9 eV, and can pull its centre too, which comes out at −3.52 eV, so neither is given as a value.", "Part of Ga 4p lies far down, among the s bands, which pull its lower mark down to −12.6 eV, and can pull its centre too, which comes out at −6.52 eV, so neither is given as a value.", "The highest energy at which Ba 5p holds most of the states is −12.22 eV, with no empty range between that and the next filled states."]}, "run_times": {"this_property": ["Our DFT code, r²SCAN+rVV10 single point with density of states, 2 runs (14 atoms, 4×4×4 k-mesh, 567-point k-mesh for the density of states): 32 to 38 s each on 16 vCPUs (AMD EPYC).", "Of these, the runs added for the analysis of the shells (methods run: r²SCAN+rVV10) used 10 vCPU-minutes.", "Of these, the runs added for the analysis of the band edges (methods run: r²SCAN+rVV10) used 8.5 vCPU-minutes.", "A calculation may also rest on runs that weren't added for it."]}}